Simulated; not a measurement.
{"material": "amorphous SiO₂/largely crystalline HfO₂ with an oxide layer of 75% Sc and 25% Mg", "family": "dipole layers between amorphous silica and largely crystalline hafnia", "design": {"dopant": "Mg", "codopant": "Sc", "share": 75}, "added_cations_1e14_per_cm2": {"Mg": 1.81, "Sc": 5.44}, "method": "Learned potentials made this structure. NEP89 quenched the two films, and PET-MAD relaxed them, and then, with every mass set to 25 u, melted the middle of the stack at 5000 K, held it at 3200 K for 4.5 ps, cooled it to 1400 K in 9 ps and then to 100 K, and relaxed it. r²SCAN at 500 eV (PAW, Γ point, dipole correction) then relaxed it for up to 12 steps, towards 0.12 eV/Å. Atoms tagged 0 stayed where the potentials put them, and those tagged 2 moved as one body. The undoped stacks' and crystalline oxides' values were calculated beforehand in the DFT code, with the same PAW files. A threshold shift is the vacuum step of a blank, which is the same stack with a layer of HfO₂, less this stack's.", "check_against_measurements": "This method missed its check: for six elements, differences between mean shifts were 0.32 V off, where 0.25 was allowed and predicting no change gives 0.44. That supports a large change's direction, and not its size. The other quantities are unchecked. Measured with Sc alone, in other stacks: −0.05 V for a whole film of its oxide, with fixed charge taken out (Adachi et al., ECS Transactions 11(4), 157, 2007).", "limits": "There is no silicon channel, gate metal or fixed charge, and the layer was put at the interface by hand. The potentials have no explicit long-range electrostatics. PET-MAD's energies favour large dipoles more than r²SCAN's do, so it probably exaggerates differences between layers. The slab's free faces can set its gap. The melt's height is fixed by an assumed volume for each oxide, which the added thickness mostly repeats.", "note": "This is one small glass. Its step scatters from glass to glass by 0.6 to 1.2 V, depending on the layer, so only the mean of many is a prediction. A state's shares are as the DFT code divides it among the atoms, and another division would give other shares.", "zero_of_the_shifts": "The blank only adds HfO₂ to HfO₂, which should shift nothing, yet its vacuum step lies 0.26 ± 0.05 V from that of the stack with no layer, for an unknown cause. So the zero of these shifts is unsure by about that much, and those from the blank were mostly more negative than the measured ones. This layer's mean shift is negative from the blank and positive from the stack with no layer, so the calculation doesn't show which way it moves a threshold.", "threshold_shift_of_all_cells_V": {"mean": -0.183, "standard_error": 0.07, "cells": 128, "mean_from_the_stack_with_no_layer": 0.082}, "r2SCAN": {"vacuum_step_hafnia_less_silica_eV": -1.708, "slab_gap_eV": 4.049, "highest_filled_state_shares": {"O": 0.94, "Si": 0.0, "Hf": 0.04, "Sc": 0.02, "Mg": 0.01}, "lowest_empty_state_shares": {"O": 0.39, "Si": 0.0, "Hf": 0.59, "Sc": 0.01, "Mg": 0.0}, "threshold_shift_V": 0.478, "largest_force_left_eV_per_angstrom": 0.088, "dopants": {"Mg": {"effective_coordination_number": 4.9, "oxygen_bond_angstrom": 2.043, "share_of_its_oxygens_on_Si": 0.1, "share_of_its_oxygens_on_Hf": 0.9}, "Sc": {"effective_coordination_number": 4.44, "oxygen_bond_angstrom": 2.051, "share_of_its_oxygens_on_Si": 0.33, "share_of_its_oxygens_on_Hf": 0.71}}, "Si_O_Si_bridges": 43, "oxygens_on_one_Si": 10, "O_O_bonds": 0}, "structure_from_the_learned_potentials": {"cell_angstrom": [10.5, 10.5, 29.0], "elements": "O Si O O Si Si O O O O O Si O Si O Si O O Si O O O O Si Si O Si O Si O Si O O O Si Si O O Si O O O Si O Si O Si Si Si O O O Si Si O O O Si O O O O O O O Si O O O O O O O O O Hf Hf O O O O O O O O Hf O O O O O O O Hf O O O O O O Hf Hf O O O O Hf O Hf Hf O O O Hf Hf O O O O Hf O O O Hf O Hf O O O Hf Hf Hf O Hf O Hf O Hf Hf Hf Hf O O Hf O O Sc O Mg O O Sc Sc O Mg O Sc O O Sc O Sc O", "tags": "1000001100100110001011011011110010101011100100010011000011100010000010102122111222221221122212122111122111111221111212211121222222222211112211111111111111111111111", "positions_angstrom": [[8.443, 9.319, 9.834], [5.124, 1.172, 6.431], [5.323, 3.706, 8.769], [8.865, 1.651, 6.134], [7.66, 2.62, 6.652], [10.136, 1.412, 7.104], [6.968, 3.529, 12.874], [4.001, 0.529, 10.461], [8.237, 4.099, 6.4], [4.528, 6.225, 8.775], [1.645, 8.783, 13.332], [8.641, 9.618, 8.26], [7.549, 8.554, 5.409], [4.928, 0.016, 11.697], [2.852, 3.598, 12.562], [0.167, 6.698, 8.795], [8.772, 8.165, 7.558], [3.753, 8.69, 9.236], [2.956, 10.061, 9.661], [9.89, 0.076, 7.982], [9.654, 4.221, 10.198], [5.269, 1.362, 12.641], [0.75, 8.021, 7.998], [1.247, 7.975, 14.734], [1.46, 10.14, 12.378], [2.434, 0.303, 8.294], [7.232, 8.739, 10.775], [7.685, 7.911, 12.055], [2.198, 3.937, 11.145], [3.318, 4.497, 10.174], [5.025, 7.752, 8.819], [9.002, 6.321, 5.59], [6.367, 2.17, 10.53], [10.246, 2.674, 8.132], [9.532, 1.359, 12.152], [6.013, 2.256, 8.965], [10.38, 0.023, 12.472], [3.163, 4.462, 7.371], [10.328, 2.825, 9.752], [1.105, 5.081, 11.731], [6.346, 10.048, 11.119], [3.552, 1.296, 6.05], [1.809, 5.321, 7.069], [4.265, 9.272, 12.439], [9.44, 5.14, 6.618], [1.423, 5.681, 8.622], [2.34, 0.419, 6.684], [10.051, 5.416, 11.216], [8.935, 7.883, 5.95], [7.305, 10.165, 7.536], [1.804, 9.778, 10.797], [10.023, 2.641, 13.034], [4.047, 4.688, 8.763], [1.264, 8.144, 6.449], [5.156, 1.198, 8.068], [0.493, 4.634, 6.349], [6.245, 7.809, 9.863], [6.673, 2.128, 12.124], [9.609, 1.624, 10.541], [9.471, 5.82, 8.096], [0.996, 1.225, 6.279], [10.416, 8.448, 5.546], [9.08, 5.414, 12.471], [2.024, 6.709, 6.203], [6.22, 2.295, 5.94], [6.49, 9.203, 6.488], [7.465, 2.416, 8.256], [5.609, 8.139, 7.343], [10.233, 6.805, 10.35], [2.268, 9.375, 6.162], [1.37, 2.84, 10.293], [5.518, 10.246, 5.753], [4.429, 5.045, 23.541], [8.072, 6.911, 17.647], [6.914, 10.294, 21.774], [8.389, 3.294, 23.16], [9.461, 6.934, 19.447], [5.347, 8.56, 19.859], [0.4, 5.128, 19.925], [1.664, 3.291, 21.775], [4.432, 8.543, 23.538], [6.911, 3.295, 21.778], [9.636, 3.302, 21.573], [4.432, 1.544, 23.538], [2.281, 6.672, 14.384], [5.799, 5.045, 22.068], [4.389, 10.296, 21.581], [5.145, 9.941, 17.689], [8.544, 3.956, 17.593], [1.664, 6.791, 21.777], [1.989, 1.539, 23.588], [9.684, 1.546, 23.527], [8.189, 2.296, 15.516], [0.55, 5.041, 22.06], [7.906, 5.47, 14.877], [7.243, 8.545, 23.589], [1.988, 5.038, 23.59], [0.051, 10.26, 18.039], [1.865, 1.169, 16.407], [2.676, 9.958, 18.392], [9.176, 10.397, 19.394], [0.554, 8.54, 22.058], [4.385, 6.796, 21.582], [5.695, 5.022, 19.951], [2.602, 7.116, 18.606], [0.749, 3.267, 17.953], [8.628, 3.632, 14.183], [5.337, 6.491, 13.278], [6.735, 8.578, 18.182], [0.554, 1.54, 22.057], [7.244, 1.543, 23.588], [5.961, 3.355, 17.893], [4.36, 1.049, 15.352], [3.534, 10.112, 16.301], [4.652, 3.209, 19.439], [1.989, 8.542, 23.588], [10.422, 4.432, 15.148], [6.913, 6.794, 21.778], [1.666, 10.291, 21.772], [1.475, 1.194, 18.324], [4.45, 8.633, 15.307], [3.248, 1.773, 19.196], [9.682, 5.046, 23.534], [9.62, 3.434, 19.345], [9.684, 8.542, 23.529], [8.39, 6.792, 23.162], [4.384, 3.299, 21.583], [9.637, 6.795, 21.573], [7.242, 5.044, 23.591], [3.134, 3.29, 23.167], [8.39, 10.292, 23.158], [5.801, 1.543, 22.066], [9.64, 10.294, 21.573], [3.136, 10.29, 23.164], [0.252, 8.452, 19.915], [7.012, 5.139, 18.268], [3.363, 4.716, 19.037], [4.268, 6.606, 19.429], [3.136, 6.79, 23.167], [5.802, 8.544, 22.066], [4.339, 10.442, 19.466], [8.412, 1.82, 19.135], [8.342, 5.168, 19.758], [3.995, 7.77, 13.681], [2.35, 0.796, 13.03], [5.642, 1.44, 19.954], [7.274, 6.288, 13.073], [2.514, 3.555, 15.069], [0.954, 2.88, 15.985], [7.748, 10.283, 17.8], [5.599, 6.734, 17.955], [3.475, 2.088, 13.959], [7.479, 1.971, 17.304], [8.119, 8.55, 19.662], [1.26, 8.512, 18.04], [10.261, 7.433, 14.904], [9.425, 6.099, 16.058], [7.948, 1.18, 12.488], [1.799, 8.789, 16.019], [1.584, 5.304, 18.361], [0.258, 1.588, 19.966], [1.625, 4.762, 13.899], [0.135, 6.633, 17.734]]}, "structure_after_r2SCAN": {"cell_angstrom": [10.5, 10.5, 29.0], "elements": "O Si O O Si Si O O O O O Si O Si O Si O O Si O O O O Si Si O Si O Si O Si O O O Si Si O O Si O O O Si O Si O Si Si Si O O O Si Si O O O Si O O O O O O O Si O O O O O O O O O Hf Hf O O O O O O O O Hf O O O O O O O Hf O O O O O O Hf Hf O O O O Hf O Hf Hf O O O Hf Hf O O O O Hf O O O Hf O Hf O O O Hf Hf Hf O Hf O Hf O Hf Hf Hf Hf O O Hf O O Sc O Mg O O Sc Sc O Mg O Sc O O Sc O Sc O", "tags": "1000001100100110001011011011110010101011100100010011000011100010000010102122111222221221122212122111122111111221111212211121222222222211112211111111111111111111111", "positions_angstrom": [[8.436, 9.303, 9.836], [5.124, 1.172, 6.431], [5.323, 3.706, 8.769], [8.865, 1.651, 6.134], [7.66, 2.62, 6.652], [10.136, 1.412, 7.104], [6.855, 3.551, 12.784], [4.013, 0.499, 10.458], [8.237, 4.099, 6.4], [4.528, 6.225, 8.775], [1.584, 8.62, 13.134], [8.641, 9.618, 8.26], [7.549, 8.554, 5.409], [4.922, -0.05, 11.692], [2.802, 3.473, 12.531], [0.167, 6.698, 8.795], [8.772, 8.165, 7.558], [3.753, 8.69, 9.236], [2.959, 10.056, 9.644], [9.89, 0.076, 7.982], [9.643, 4.188, 10.162], [5.243, 1.302, 12.64], [0.75, 8.021, 7.998], [1.158, 7.817, 14.525], [1.404, 10.046, 12.299], [2.434, 0.303, 8.294], [7.241, 8.69, 10.783], [7.664, 7.782, 12.021], [2.196, 3.864, 11.111], [3.32, 4.469, 10.174], [5.025, 7.752, 8.819], [9.002, 6.321, 5.59], [6.347, 2.116, 10.518], [10.246, 2.674, 8.132], [9.534, 1.318, 12.124], [6.013, 2.256, 8.965], [10.324, -0.057, 12.42], [3.163, 4.462, 7.371], [10.317, 2.791, 9.741], [1.103, 5.016, 11.672], [6.384, 10.005, 11.196], [3.552, 1.296, 6.05], [1.809, 5.321, 7.069], [4.224, 9.185, 12.356], [9.44, 5.14, 6.618], [1.423, 5.681, 8.622], [2.34, 0.419, 6.684], [10.047, 5.375, 11.18], [8.935, 7.883, 5.95], [7.305, 10.165, 7.536], [1.764, 9.766, 10.72], [10.098, 2.57, 13.01], [4.047, 4.688, 8.763], [1.264, 8.144, 6.449], [5.156, 1.198, 8.068], [0.493, 4.634, 6.349], [6.237, 7.805, 9.857], [6.607, 2.104, 12.105], [9.581, 1.593, 10.52], [9.471, 5.82, 8.096], [0.996, 1.225, 6.279], [10.416, 8.448, 5.546], [9.073, 5.309, 12.429], [2.024, 6.709, 6.203], [6.22, 2.295, 5.94], [6.49, 9.203, 6.488], [7.465, 2.416, 8.256], [5.609, 8.139, 7.343], [10.228, 6.784, 10.352], [2.268, 9.375, 6.162], [1.365, 2.778, 10.257], [5.518, 10.246, 5.753], [4.332, 4.836, 23.271], [7.986, 6.715, 17.421], [6.816, 10.085, 21.503], [8.291, 3.086, 22.89], [9.374, 6.724, 19.192], [5.259, 8.35, 19.606], [0.307, 4.927, 19.648], [1.566, 3.082, 21.504], [4.334, 8.334, 23.267], [6.813, 3.086, 21.507], [9.538, 3.094, 21.303], [4.334, 1.335, 23.268], [2.192, 6.516, 14.221], [5.701, 4.836, 21.798], [4.291, 10.087, 21.31], [5.053, 9.727, 17.462], [8.445, 3.74, 17.373], [1.566, 6.582, 21.506], [1.892, 1.33, 23.318], [9.586, 1.337, 23.256], [8.158, 2.112, 15.341], [0.453, 4.833, 21.789], [7.752, 5.31, 14.748], [7.146, 8.336, 23.318], [1.891, 4.83, 23.319], [-0.053, 10.054, 17.764], [1.755, 0.983, 16.133], [2.578, 9.765, 18.147], [9.092, 10.19, 19.133], [0.456, 8.331, 21.787], [4.288, 6.588, 21.312], [5.596, 4.81, 19.678], [2.512, 6.904, 18.336], [0.628, 3.047, 17.71], [8.55, 3.507, 14.061], [5.229, 6.325, 13.058], [6.645, 8.372, 17.943], [0.456, 1.332, 21.786], [7.147, 1.334, 23.317], [5.857, 3.149, 17.624], [4.335, 0.917, 15.287], [3.463, 9.913, 16.092], [4.544, 3.003, 19.16], [1.892, 8.333, 23.318], [10.285, 4.327, 15.028], [6.815, 6.585, 21.508], [1.569, 10.083, 21.501], [1.373, 0.991, 18.052], [4.376, 8.437, 15.106], [3.149, 1.571, 18.918], [9.585, 4.838, 23.263], [9.515, 3.23, 19.087], [9.586, 8.334, 23.258], [8.292, 6.584, 22.891], [4.286, 3.091, 21.312], [9.539, 6.586, 21.302], [7.144, 4.835, 23.321], [3.037, 3.081, 22.896], [8.292, 10.084, 22.888], [5.703, 1.335, 21.796], [9.542, 10.086, 21.302], [3.038, 10.081, 22.894], [0.163, 8.25, 19.65], [6.918, 4.93, 18.009], [3.256, 4.517, 18.781], [4.171, 6.397, 19.158], [3.038, 6.581, 22.896], [5.704, 8.336, 21.796], [4.241, 10.244, 19.216], [8.308, 1.609, 18.899], [8.234, 4.971, 19.513], [3.898, 7.6, 13.478], [2.3, 0.652, 13.019], [5.541, 1.241, 19.685], [7.165, 6.083, 12.906], [2.359, 3.435, 15.038], [0.728, 2.646, 15.748], [7.644, 10.082, 17.564], [5.502, 6.531, 17.691], [3.365, 1.987, 13.976], [7.354, 1.735, 17.088], [8.031, 8.346, 19.418], [1.168, 8.308, 17.798], [10.163, 7.302, 14.659], [9.31, 6.006, 15.846], [7.948, 1.264, 12.523], [1.709, 8.623, 15.806], [1.491, 5.076, 18.064], [0.16, 1.362, 19.701], [1.493, 4.617, 13.813], [0.053, 6.443, 17.483]]}, "run_times": ["melt and quench of 2 cells with the learned potential PET-MAD, 64 runs (163 atoms): 2,967 to 6,470 s each on 4 vCPUs (AMD EPYC, Intel Xeon).", "r²SCAN relaxation, 128 runs (163 atoms): 99 to 826 s each on 16 vCPUs (AMD EPYC, Intel Xeon).", "HSE06 single point, 4 runs (163 atoms): 669 to 952 s each on 16 vCPUs (Intel Xeon)."]}